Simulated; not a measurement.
{"formula": "GeO2N", "space_group": "P2/m", "property": "refractive index and optical absorption", "method": {"name": "r²SCAN+rVV10 by independent particles, moved to HSE06's gap, without excitons, local fields, phonons or spin–orbit coupling", "program": "dft", "known_error": "In our tests on 54 crystals with direct gaps over 1.2 eV, it missed the refractive index measured below the gap by 3% on average, while Abbe numbers were about a quarter too high, and absorption near the edge was often only half the measured."}, "notes": ["Local fields would lower the index and the absorption most for light polarised perpendicular to its layers. In our tests on four layered semiconductors, that index less the one within the layers was 0.2 to 0.6 too high, so a large birefringence may be half the real one, and a small one many times too small or of the wrong sign.", "Coordinates of k are in the reciprocal axes of the conventional cell.", "The remaining notes are on the crystal's structure and ground state.", "The gap in r²SCAN+rVV10 is typically 20 to 30% too narrow, by our tests."], "structure": {"cell": {"a": 3.751, "b": 3.029, "c": 9.161, "beta": 98.62}, "sites": [["Ge", "2m", 0.2032, 0, 0.3742], ["O", "2m", 0.2785, 0, 0.5777], ["O", "2n", 0.1691, 0.5, 0.2759], ["N", "2m", 0.4247, 0, 0.9441]], "relaxed_in": "r²SCAN+rVV10", "starting_structure": "a calculated one from the Alexandria database"}, "values": {"refractive_index_at_long_wavelengths": 1.69, "electronic_permittivity": 2.85, "refractive_index_at_589_nm": 1.71, "refractive_index_at_589_nm_by_polarisation": {"along b": 1.67, "at 20° from a": 1.68, "at 29° from c": 1.77}, "birefringence_at_long_wavelengths": 0.093, "birefringence_at_589_nm": 0.097, "abbe_number": 52, "onset_of_direct_absorption_at_1_per_μm_eV": 5.32, "onset_above_band_gap_eV": 0.11, "onset_of_direct_absorption_at_10_per_μm_eV": 6.14, "direct_absorption_at_589_nm_per_μm": 0, "efficiency_of_an_ideal_solar_cell_0.5_μm_thick_by_direct_absorption_percent": 0.0}, "ground_state": {"method": "r²SCAN+rVV10", "program": "dft", "energy_above_hull_meV_per_atom": 150, "magnetic_order": "none"}, "notes_on_the_results": {"notes": ["Every transition is moved up by 1.27 eV, which makes the least direct gap 5.21 eV, as in HSE06. That is also its band gap.", "The transition across r²SCAN+rVV10's least direct gap, at the zone-boundary point k = (0, 0, 0.5), is forbidden or nearly so: its Kane energy 2|p|²/m is under 0.01 eV. The first transition at that point whose mean Kane energy is 1 eV or more lies 0.12 eV higher.", "Some polarisation reaches 1 per μm at 5.31 eV, and at 6.10 eV all of them do, a spread of 0.80 eV. The first polarisation lies along a and the last along b, 90° apart.", "Up to 12 eV, the mean ε₂, smoothed by 0.1 eV, has a peak of 5.7 at 11.6 eV.", "The onsets share the error of HSE06's gap. In our tests on crystals other than halides to which it gave 4 to 6 eV, HSE06 missed 14 measured band gaps by 0.4 eV on average, nearly always too narrow, and 28 edges of absorption by as much, either way.", "The remaining notes are on the crystal's structure and ground state.", "The crystal's relaxation began in space group P-1 with 8 atoms in the primitive cell, and ended within 0.03 Å of the higher symmetry of space group P2/m."]}, "run_times": {"this_property": ["HSE06 single point with band energies (8 atoms, 50 k-points, bands at 7 k-points): 6 s on 16 vCPUs (AMD EPYC).", "r²SCAN+rVV10 single point with independent-particle optics (8 atoms, 180 k-points, 90-point k-mesh for the optics, 55 bands, k·p interpolation between the k-points): 27 s on 4 vCPUs (Intel Xeon).", "r²SCAN+rVV10 single point with independent-particle optics (8 atoms, 180 k-points, 1 k-point for the optics, 15 empty bands): 17 s on 4 vCPUs (Intel Xeon).", "Together these used 4.5 vCPU-minutes."]}}